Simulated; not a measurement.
{"property": "binding of a point defect to a dislocation", "host": "GaAs", "host_structure": "zinc-blende", "dislocation": "Lomer edge dislocation", "burgers_vector": "1/2⟨110⟩, 4.01 Å long", "line": "⟨110⟩", "glide_plane": "{001}", "core": "As core", "form": "5/7 ring (rings as seen along the line)", "defect": "interstitial F", "series": ["Interstitials at the Lomer edge dislocation (As core) in GaAs, by defect", "Interstitial F at the dislocations of GaAs, by dislocation"], "definition": "The defect's energy in the perfect crystal less that at its best place found at the core, each over the same cell without it, so that a positive value means attraction. The defect is defined by the atoms added and removed, and may take any shape. The main value has the Fermi level 47% of the way up each method's own gap, which is about as near to the middle as the clean cores stay neutral in HSE06, and on each side the charge that HSE06 makes stable there, among those found. The cores' own bands keep their filling.", "cell": "A periodic cell of 560 atoms, 16.0 Å long along the line, has two straight dislocations of opposite sign. Each lies 20 Å from the nearest other, and the cell was strained to cancel its mean stress, except along the line. The two cores are chemically unlike, and can carry opposite charges, which shifts each one's electrostatic potential. One dislocation takes the defect.", "method": "Plane-wave PAW DFT in our DFT code, at 0 K, with no vibrations or spin–orbit coupling. Every run has a cutoff of 330 eV (the middle of its fade, and below the program's default for many elements), with our DFT code's larger frozen core for As, and Gaussian smearing of 0.01 eV. r²SCAN relaxed the structures, at its own lattice. The values in HSE06 and a dielectric-dependent r²SCAN hybrid (8.6% exact exchange, which is 1/ε∞ in r²SCAN) are single points on those. Each supercell's energy follows our DFT code's search for lower electronic states, magnetic ones included. The reference is a perfect supercell of 576 atoms with the same length along the line. Forces are under 0.02 eV/Å, at the k-point (¼, ¼, ¼). Charged cells have Kumagai and Oba's correction, with r²SCAN's static permittivity (a mean of 13.7), and the two cells are aligned by the potential at the atoms farthest from the cores. A charge counts only where our own test finds its carriers bound to the defect, and not spread through the cell or along a core. A carrier that only a hybrid's own relaxation would trap is missed.", "search": "At the core the learned potential PET-MAD made 96 relaxations, from unlike hollows and other places and from random leaps. At each charge of the main search another learned potential relaxed 76 starts. DFT relaxed 9 structures: the lowest of those, and at other charges its own lowest and some with a bond opened. The perfect crystal was searched likewise, with 8 in DFT.", "known_errors": "This kind of calculation missed its small check against measurements. In Si, r²SCAN binds neutral O 44% and neutral B 90% more strongly than measured, and neutral Au 53% more weakly, though measurements average over sites. A weaker check of sites, mostly against images of nitride alloys, passed with 9 of 10: in eight cases in GaN, AlN and diamond (four from one experiment) r²SCAN puts the solute on the observed side of the core, as its size alone would, and in GaN it picks the dislocation that gathers more Al, but not the one that gathers more Mg. Binding energies in other hosts, and the charge levels, are unchecked. In 15 repeats, a cell with 1.8 times the atoms changed r²SCAN's binding by 0.025 eV (3%) on average, and by up to 0.08 eV (20%) for a charged dopant in GaAs. In 5, a longer line changed it by 0.016 eV (1%) on average. In 29 random cases, two searches from different seeds, one twice as wide and neither with exchanges of atoms, gave main values within 0.05 eV in 25. For a vacancy and an interstitial in SiC they differed by 0.6 and 0.7 eV (19 and 66%). In 6 cases the energy at some charge differed by over 0.1 eV, so the other charges and the levels are less sure. On 67 bindings in 14 semiconductors, r²SCAN in VASP differed by 0.024 eV (2%) on average, and at most by 0.18 eV (43%), for Cu in InP. That leaves out five in which VASP ended in another spin state, and those in which it gave no value. In 58 tests of r²SCAN, PBEsol and RPBE on small cells, these settings gave forces within 0.5% of those at 600 eV with the default cores.", "doubts": ["A charged defect's binding here includes the electrostatic potential of a charged line, which depends on the distance to the other core, and in a real crystal on its screening.", "Some of these results are doubtful; see the notes after them."], "charge": {"at_the_core": -1, "in_the_perfect_crystal": -1}, "binding_energy_eV": {"r²SCAN": 1.38, "HSE06": 1.4, "dielectric-dependent r²SCAN hybrid": 1.43}, "agreement": "All find attraction. They span 0.05 eV, or 4% of their mean size.", "second_code": {"about": "r²SCAN single points on the same structures and k-points, in VASP at 520 eV with its own PAW files and from the same starting moments, with the charge −1 on both sides.", "binding_eV": {"VASP": 1.35, "our DFT code": 1.38}}, "by_charge": {"+1": {"r²SCAN at the core": "leaves holes in a band", "r²SCAN in the perfect crystal": "1 As + 1 Ga at 1.87–1.95 Å, 0.0 μB, and metastable, as freeing carriers to a band gains 0.08 eV"}, "0": {"r²SCAN at the core": "leaves holes in a band", "r²SCAN in the perfect crystal": "leaves holes in a band"}, "−1": {"r²SCAN at the core": "1 Ga at 1.90 Å, 0.0 μB", "r²SCAN in the perfect crystal": "4 Ga at 2.30–2.33 Å, 0.0 μB", "binding_eV": {"r²SCAN": 1.38, "HSE06": 1.4}}, "−3": {"r²SCAN at the core": "leaves electrons in a band", "r²SCAN in the perfect crystal": "not calculated"}}, "charge_levels": {"about": "Transitions between the charges that count, in eV above the perfect crystal's valence edge, so with no shallow, hydrogen-like ones. HSE06 has only the charges that r²SCAN makes stable in or near its gap, at the core or in the crystal. The core's are given only within the window in which the clean core stays neutral, as judged by the clean array's bands and by opening a bond to trap two carriers.", "r²SCAN": {"crystal's_gap": 0.96, "in_the_perfect_crystal": "none found", "window": [0.24, 0.37], "at_the_core": "none found", "binding_eV_with_the_Fermi_level_at_the_window's_ends": [1.38, 1.38]}, "HSE06": {"crystal's_gap": 1.36, "in_the_perfect_crystal": {"+1/−1": 0.23}, "window": [0.28, 0.69], "at_the_core": "none found", "binding_eV_with_the_Fermi_level_at_the_window's_ends": [1.4, 1.4]}}, "by_place": {"about": "r²SCAN's binding at each unlike place that it relaxed, with the charge −1 there and in the perfect crystal. ", "columns": ["x from the core's middle (Å)", "y", "the clean site's volume (% over the crystal's)", "nearest atoms", "binding (eV)"], "rows": [[0.0, -1.6, 12.9, "1 Ga at 1.90 Å", 1.38], [0.0, -1.9, 12.4, "2 Ga at 2.09–2.11 Å", 1.22]]}, "structures_in_r²SCAN": {"about": "Of the main states. Atoms are given in Å from the guest, with z along the line, and at the core y normal to {001}. The crystal's nearest neighbours are 2.45 Å apart. An interstitial's clean site is the six nearest atoms of the clean cell. A Löwdin charge depends on its basis, and suits only a comparison of the two places.", "clean_core": {"period_ang": 4.01, "in_8.02_ang_of_line": {"rings_of_3_4_5_or_7_atoms": {"5": 4, "7": 4}, "atoms_without_their_four_usual_neighbours": {"As bonded to 1 As and 3 Ga": 4}}, "shortest_and_longest_bonds_ang": {"Ga–As": [2.36, 2.66], "As–As": [2.49, 2.49]}, "least_and_greatest_bond_angle_deg": [93, 127]}, "at_the_core": {"ang_from_the_core's_middle": 1.6, "side": "away from the extra half-plane (stretched)", "clean_site's_Voronoi_volume_percent_over_the_crystal's": 12.9, "electron's_potential_energy_at_the_clean_site_over_the_far_atoms'_eV": -0.53, "nearest_atoms": "1 Ga at 1.90 Å", "host_atoms_that_moved_over_0.3_bonds": 1, "Lowdin_charge_e": -0.51, "moment_added_to_the_cell_muB": 0.0, "charge_correction_eV": 0.05, "atoms": ["F 0.00 0.00 0.00", "Ga 1.79 0.61 0.00", "Ga -0.05 -1.75 -2.00", "Ga -0.05 -1.75 2.01", "Ga -2.59 0.96 0.00", "As 2.24 -0.50 -2.11", "As 2.24 -0.50 2.11", "As -2.34 -0.42 -2.03", "As -2.34 -0.42 2.04", "As 1.24 2.97 0.00", "As -1.25 3.01 0.00", "As -0.03 -3.26 0.00"]}, "in_the_perfect_crystal": {"nearest_atoms": "4 Ga at 2.30–2.33 Å", "host_atoms_that_moved_over_0.3_bonds": 0, "Lowdin_charge_e": -0.52, "moment_added_to_the_cell_muB": 0.0, "charge_correction_eV": 0.06, "atoms": ["F 0.00 0.00 0.00", "Ga -2.17 -0.77 0.00", "Ga 0.01 2.32 0.00", "Ga 1.10 -0.78 -1.90", "Ga 1.10 -0.78 1.90", "As -2.37 1.68 0.00", "As -1.18 -1.68 -2.06", "As -1.18 -1.68 2.06", "As 1.20 1.68 -2.05", "As 1.20 1.68 2.06", "As 2.38 -1.68 0.00"]}}, "notes_on_the_results": {"doubts": ["In r²SCAN the clean cell would itself take up charge at that Fermi level, so the neutral line isn't the true reference there.", "So whatever happens over about 5 Å from a core may owe more to the cell than to a lone dislocation."]}, "run_times": ["r²SCAN relaxation of the host alone in the dipole's cell, with a search for lower electronic states, in our DFT code (560 atoms): 49 s on one H200.", "a search of a defect's sites and shapes, with the learned potential PET-MAD, 2 runs (560 to 576 atoms): 275 to 595 s each on 16 vCPUs (AMD EPYC).", "r²SCAN relaxation of the defect in the dipole's cell, with a search for lower electronic states, in our DFT code, 9 runs (561 atoms): 48 to 121 s each on one H100.", "relaxations with a learned potential, and not DFT, 9 runs (561 to 577 atoms): 7 to 19 s each on one shared H100.", "r²SCAN relaxation of the host after the guest has left, in the dipole's cell, with a search for lower electronic states, in our DFT code (560 atoms): 53 s on one H100.", "HSE06 single point of the defect in the dipole's cell, with a search for lower electronic states, in our DFT code (561 atoms): 101 s on one H100.", "HSE06 single point of the host alone in the dipole's cell, with a search for lower electronic states, in our DFT code (560 atoms): 83 s on one H200.", "r²SCAN relaxation of carriers that the clean core traps, in the dipole's cell, with a search for lower electronic states, in our DFT code (560 atoms): 52 s on one H100.", "r²SCAN relaxation of carriers that the clean core traps, in the dipole's cell, with a search for lower electronic states, in our DFT code (560 atoms): 59 s on one H200.", "dielectric-dependent r²SCAN hybrid single point of the defect in the dipole's cell, with a search for lower electronic states, in our DFT code (561 atoms): 124 s on one H100.", "dielectric-dependent r²SCAN hybrid single point of the host alone in the dipole's cell, with a search for lower electronic states, in our DFT code (560 atoms): 116 s on one H200.", "r²SCAN relaxation of the host alone in the perfect supercell, with a search for lower electronic states, in our DFT code (576 atoms): 41 s on one H100.", "r²SCAN relaxation of the defect in the perfect supercell, with a search for lower electronic states, in our DFT code, 8 runs (577 atoms): 47 to 129 s each on one H100.", "HSE06 single point of the defect in the perfect supercell, with a search for lower electronic states, in our DFT code, 2 runs (577 atoms): 102 to 110 s each on one H100.", "HSE06 single point of the host alone in the perfect supercell, with a search for lower electronic states, in our DFT code (576 atoms): 87 s on one H200.", "dielectric-dependent r²SCAN hybrid single point of the defect in the perfect supercell, with a search for lower electronic states, in our DFT code (577 atoms): 133 s on one H100.", "dielectric-dependent r²SCAN hybrid single point of the host alone in the perfect supercell, with a search for lower electronic states, in our DFT code (576 atoms): 114 s on one H200."]}